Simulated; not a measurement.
{"title": "H₂O breaking the Si–N back bond of (*N)₂Si(OH)₂, on β-Si₃N₄(10-10) with 4.5 NH₂ and 4.5 NH per nm² (after 1 H₂O)", "sort": "cleavage of a back bond", "process": "chemical etching, by neutral molecules or atoms in a vacuum, with no ions, light or solvent", "equation": "(*N)₂Si(OH)₂ + H₂O(g) → (*N)Si(OH)₃ + *NH", "notation": "A star marks an atom that is bound to the rest of the solid, a dot a dangling bond, and (g) one molecule or atom in the gas.", "surface": "β-Si₃N₄(10-10) with 4.5 NH₂ and 4.5 NH per nm². On the reacting Si atom, OH took the place of NH₂. The surface had already been through (*N)₃Si(OH) + H₂O(g) → (*N)₂Si(OH)₂ + *NH. Each earlier step gave the lowest such product that a search found, whatever its barrier.", "molecules": ["H₂O, water"], "series": [{"series": "A molecule breaks one of a surface atom's bonds (the etchant: H₂O; the surface: β-Si₃N₄(10-10) with 4.5 NH₂ and 4.5 NH per nm²; the site: 1; the bond: to *N (a back bond); the atom's end groups: (OH)₂; the atom's bonds to the solid: 2; the earlier steps: 1 × H₂O)", "what_changes": "the proton's relay", "here": "none"}, {"series": "A molecule breaks one of a surface atom's bonds (the etchant: H₂O; the proton's relay: none; the atom's end groups: (OH)₂; the atom's bonds to the solid: 2; the earlier steps: 1 × H₂O; the kind of bond: one to the solid)", "what_changes": "the surface and its site, and where an atom has unlike bonds the one that breaks", "here": "β-Si₃N₄(10-10) with 4.5 NH₂ and 4.5 NH per nm²; site 1; (*N)₂Si(OH)₂; bond to *N (a back bond)"}, {"series": "A molecule breaks one of a surface atom's bonds (the etchant: H₂O; the proton's relay: none; the surface: β-Si₃N₄(10-10) with 4.5 NH₂ and 4.5 NH per nm²; the site: 1; the atom's end groups at first: (OH); the kind of bond: one to the solid; the earlier steps' gas: H₂O)", "what_changes": "the number of earlier steps on that atom", "here": "1, (*N)₂Si(OH)₂, bond to *N (a back bond)"}], "method": {"slab": "The slab was cut from the bulk crystal, with six planes of Si. Its lowest layers are held at the bulk's places, and their cut bonds are capped with H. Its top was annealed with the learned potential PET-MAD-S 1.6, and r²SCAN+rVV10 then chose among several forms. For this record DFT relaxed all but the 48 held atoms of the slab's 122 (Si₃₆N₅₃H₃₁O₂), in a periodic cell of 11.56 by 11.56 Å at 98° (1.32 nm²) that is 25 Å high. The cell's sides and the held atoms' places were set beforehand, with our DFT code, another plane-wave PAW code.", "dft": "Plane-wave PAW DFT in VASP 6.6.1, with a cutoff of 500 eV, the Γ point alone, Gaussian smearing of 0.01 eV and a dipole correction. Each gas is one molecule in a box, at the same cutoff. The PAW datasets are VASP's H_GW, N_GW_new, O_GW_new and Si, whose projectors are applied in real space on slabs. Structures were converged on r²SCAN+rVV10's own forces, to 0.03 eV/Å unless a doubt says otherwise, by our optimiser, in which a learned potential only chooses the next point. Each energy is then a single point from a fresh start, with its total moment held at a whole number. Where a closed shell on a slab had orbitals that polarise easily, or a narrow gap, a start with opposed moments was tried too, and a triplet if that won, if the gap was narrow or, in r²SCAN+rVV10, if one atom had filled and empty levels close together. A molecule with a small gap was tried at other total moments. Other methods began from r²SCAN+rVV10's moments, and on a slab kept an open shell's total. The lowest state is given, and that search can miss a lower one. The values in HSE06-D3(BJ), rev-vdW-DF2 and RPBE are such single points on r²SCAN+rVV10's structures, and not those methods' own minima or saddles. RPBE has no dispersion term, so can put a state that dispersion binds, as it does a large adsorbed molecule, far too high. Short launches in RPBE start each run, seed its spins, and print the charges of r²SCAN+rVV10's orbitals, which they then hold still. Their energies and forces, of which VASP can warn, aren't used. HSE06's exact exchange is on VASP's coarser grid (PRECFOCK = Fast), which by an estimate puts about 1% of such cases off by 0.02 to 0.05 eV, or over 10% of a small value.", "search": "Paths were searched with the potential PET-MAD (PET-MAD-S 1.6, learned from r²SCAN without spin), with D3(BJ) added. From 2 choices of reacting atoms it relaxed 179 poses with the bonds half made, tried to climb from 27 of them to saddles, and drove the bonds from 16 other starts, and found 12 paths, repeats included. 4 of the lowest paths were then tried in DFT. The record gives one that runs downhill from the gas if there is one, and otherwise the lowest, preferring those without side reactions. Each saddle has a negative curvature in DFT, and was followed down on both sides. A lower path, or another reaction altogether, may exist. Any barrier between the gas and the path's start wasn't searched for in DFT. Beside those counts, a second search from 40 new starts, with another learned potential, offered DFT one further path. The lowest product was also sought by a second search, from new starts.", "clusters": "A value “on a cluster” is the slab's in HSE06-D3(BJ), plus the named method's less HSE06-D3(BJ)'s on H12N2O3Si3, which is cut from each structure around the reacting atoms, with H on its 8 cut bonds. A gas is its own cluster. Those runs are PySCF's, all-electron and scalar-relativistic (X2C), with density fitting and no counterpoise correction. The functionals are in x2c-TZVPPall with added diffuse functions, and the VV10 and rVV10 terms are evaluated on densities that were converged without them. CCSD(T) is on restricted Hartree–Fock orbitals in x2c-TZVPPall, with a frozen core, and without the empty natural orbitals that MP2 and HSE06 hardly fill. MP2 adds those orbitals and the step to x2c-QZVPPall with diffuse functions, without extrapolating. Whatever the cluster leaves out, such as most of a molecule's binding by dispersion, stays the hybrid's. As a test of the cut, the change from r²SCAN+rVV10 to HSE06-D3(BJ) in the barrier differs by 0.01 eV between cluster and slab, or 0% of that value. In six steps of deposition, ωB97M-V's values on a cluster lay a mean 0.07 eV (6%) from its values on the whole slab in our DFT code, mostly binding more, and 0.19 eV (25%) for one adsorption.", "zero_point_terms": "They are harmonic, from the vibrations of 12 atoms at and around the reacting bonds, with all the others held. DFT's are from central differences of 0.03 Å, which soften the turning of an X–H, so that a free H₂'s or HF's reads up to about 200i cm⁻¹. "}, "known_errors": ["Where 17 saddles from the same search were set against experiments, mostly for small molecules on silicon and metals, r²SCAN+rVV10's energy from the gas was off by 0.38 eV on average (70% of their mean size), and too low in 16. Against seven measured activation energies of eliminations from silanes, halodisilanes and germanes in the gas, r²SCAN+rVV10 with zero-point terms was off by 0.18 eV on average (8%), and missed our mark on the changes between like reactions (0.28 eV off, or about 100% of their mean size). On those molecules ωB97M-V (7%) and CCSD(T) (5%) met our marks. The highest step of one atom's removal didn't predict the measured activation energies of eight whole etches of Si and SiO₂, and missed our mark. Three of those, all by halogens or their atoms, had a stage for which no path to a stable product was found, and the other five were off by 0.8 eV on average (about 80%). These checks, and any counts of repeated searches, are from calculations in our DFT code, another code. The quickest 26 of 28 steps that were searched afresh in both codes had the same sort of outcome, though in one a search found only a part of the path. Their r²SCAN+rVV10 barriers and other energies differed by a mean 0.018 eV (under 2%), and by at most 0.05 eV but for two reaction energies (0.13 and 0.28 eV), whose searches probably found different products. The other 2 weren't compared.", "In a random 44 steps with a whole barrier, a harder search from another seed moved that by a mean 0.04 eV (3%), and lowered no highest saddle by over 0.05 eV, but in two it found only a barrier 0.3 or 0.5 eV (5 or 48%) higher. Of eight with a partial or stray path, it lowered one by 1.05 eV (75% of those barriers' mean). Of 11 with no barrier, it gave a saddle in one. ", "Energies are electronic ones, extrapolated to no smearing, with no zero-point, thermal or entropy terms and no spin–orbit coupling. They hold for this slab and coverage, and the slab's size wasn't varied for this case.", "A surface that earlier steps prepared may not be in its lowest form. "], "doubts": ["Some of these results are doubtful; see the notes after them."], "reacting_bonds": {"mechanism_searched": "The reacting Si atom gains OH, and the N atom from which it parts gains H.", "site_and_mechanism": "directly", "bonds_to_form": ["Si79–O123", "N67–H124"], "bonds_to_break": ["O123–H124", "Si79–N67"]}, "outcome": "One saddle was found on the path.", "values": [{"quantity": "barrier"}, {"quantity": "saddle's energy from the gas"}, {"quantity": "reverse barrier"}, {"quantity": "adsorption energy", "definition": "The energy of the adsorbed complex less that of the reactants apart. It's negative where the gas binds, before it reacts. Only places near the reacting sites were searched.", "eV": {"r²SCAN+rVV10": -0.66, "CCSD(T) on a cluster": -0.6, "HSE06-D3(BJ)": -0.62, "rev-vdW-DF2": -0.63, "RPBE": -0.26, "ωB97M-V on a cluster": -0.61}, "agreement": "The slab's 3 methods with dispersion agree on the sign, and span 0.04 eV, or 6% of r²SCAN+rVV10's value. RPBE, without dispersion, has the same sign as r²SCAN+rVV10.", "zero_point_term_to_add_eV": {"r²SCAN+rVV10": 0.08}}, {"quantity": "reaction energy", "definition": "The energy of the path's end less that of the reactants apart. It's negative where the step releases energy. The product is the minimum in which this path ends, and may not be the lowest.", "eV": {"r²SCAN+rVV10": -0.28, "CCSD(T) on a cluster": -0.17, "HSE06-D3(BJ)": -0.18, "rev-vdW-DF2": -0.11, "RPBE": 0.24, "ωB97M-V on a cluster": -0.2}, "agreement": "The slab's 3 methods with dispersion agree on the sign, and span 0.17 eV, or 61% of r²SCAN+rVV10's value. RPBE, without dispersion, has the opposite sign to r²SCAN+rVV10.", "zero_point_term_to_add_eV": {"r²SCAN+rVV10": 0.1}}, {"quantity": "reaction energy to the lowest product found", "definition": "The same equation's energy, to the lowest product of a separate search over sites and conformers, which a learned potential proposed and DFT relaxed. No path to that product was calculated. This case's series take this value. Its route or site: directly. In it N69 is bonded to H124, Si81 and Si51; Si79 is bonded to O123, O120, O118 and N67; O123 is bonded to H125 and Si79; H124 is bonded to N69.", "eV": {"r²SCAN+rVV10": -0.57, "HSE06-D3(BJ)": -0.45, "rev-vdW-DF2": -0.39, "RPBE": -0.02}, "agreement": "The slab's 3 methods with dispersion agree on the sign, and span 0.18 eV, or 32% of r²SCAN+rVV10's value."}], "states": {"about": "All of these are r²SCAN+rVV10's, unless a key names another method. An atom's number is its place in the cell, and a bonded neighbour is any atom within about 1.3 times the sum of the covalent radii, which at a saddle can be a mere contact. Energies count from the surface before the step, with any arriving gas far away. An imaginary wavenumber is from DFT's curvature along a direction that the optimiser's model gave, so its size is roughly a lower limit. Stiff vibrations are the harmonic ones above 1300 cm⁻¹, of the atoms around the reacting bonds alone. A slab's gap and edges are those of the whole thin slab at its k-points, surface states and underside included, so they aren't the material's own. Where a molecule has no bound empty level, its LUMO is a state of its box. The dipole is the whole cell's, and is positive where its positive end is on top. Bader's charges are from VASP's smooth valence density, in basins that critic2 found, and in tests lay up to 0.23 e from those of our DFT code (about 6% of Si's, and 10% of H's). ", "in_order": [{"state": "the surface before the step", "is": "a minimum", "lengths_Å": {"Si79–N67": 1.76}, "stiff_vibrations_per_cm": [3278, 3358], "bonded_neighbours_Å": {"N67": "Si80 1.74, Si49 1.74, Si79 1.76", "Si79": "O120 1.62, O118 1.64, N67 1.76, N69 1.78"}, "bader_charges_e": {"N67": -2.31, "Si79": 3.13}, "gap_eV": {"r²SCAN+rVV10": 4.3, "HSE06-D3(BJ)": 4.92}, "band_edges_from_the_vacuum_eV": {"r²SCAN+rVV10": {"highest_filled": -5.2, "lowest_empty": -0.91}, "HSE06-D3(BJ)": {"highest_filled": -5.85, "lowest_empty": -0.93}}, "dipole_e_Å": 0.37}, {"state": "the arriving gas", "is": "a molecule of H₂O", "lengths_Å": {"O123–H124": 0.96}, "stiff_vibrations_per_cm": [1629, 3778, 3882], "bonded_neighbours_Å": {"O123": "H124 0.96, H125 0.96", "H124": "O123 0.96"}, "bader_charges_e": {"O123": -1.25, "H124": 0.62}, "homo_lumo_gap_eV": {"r²SCAN+rVV10": 7.19, "HSE06-D3(BJ)": 7.95}}, {"state": "the adsorbed complex", "is": "a minimum off the path, the lowest that was found with the gas whole, which may lie at another site", "energy_eV": -0.66, "lengths_Å": {"O123–H124": 0.99, "H124–O118": 1.76, "O123–H99": 2.14}, "stiff_vibrations_per_cm": [1653, 3146, 3267, 3347, 3815], "bonded_neighbours_Å": {"H99": "N75 1.01", "O118": "H119 0.99, Si79 1.65", "O123": "H125 0.96, H124 0.99", "H124": "O123 0.99"}, "bader_charges_e": {"H99": 0.47, "O118": -1.48, "O123": -1.29, "H124": 0.66, "sum over the atoms from the gas": -0.01}, "gap_eV": {"r²SCAN+rVV10": 4.26, "HSE06-D3(BJ)": 4.86}, "dipole_e_Å": 0.47}, {"state": "the path's start", "is": "a minimum", "energy_eV": -0.41, "lengths_Å": {"Si79–O123": 3.64, "N67–H124": 2.77, "O123–H124": 0.96, "Si79–N67": 1.76}}, {"state": "the saddle", "is": "a saddle", "energy_eV": 1.64, "lengths_Å": {"Si79–O123": 1.97, "N67–H124": 1.2, "O123–H124": 1.33, "Si79–N67": 1.96}, "angles_deg": {"H124–O123–Si79": 71, "N67–Si79–O123": 73, "O123–H124–N67": 136, "Si79–N67–H124": 74}, "imaginary_wavenumber_per_cm": 821, "stiff_vibrations_per_cm": [1482, 1701, 3099, 3248, 3787], "bonded_neighbours_Å": {"N67": "H124 1.20, Si49 1.79, Si80 1.80, Si79 1.96", "Si79": "O120 1.62, O118 1.65, O123 1.97, N69 1.95, N67 1.96", "O123": "H125 0.96, Si79 1.97", "H124": "N67 1.20"}, "bader_charges_e": {"N67": -2.15, "Si79": 3.12, "O123": -1.36, "H124": 0.53, "sum over the atoms from the gas": -0.2}, "gap_eV": {"r²SCAN+rVV10": 4.38, "HSE06-D3(BJ)": 5.04}, "dipole_e_Å": 0.25}, {"state": "the path's end", "is": "a minimum", "energy_eV": -0.28, "lengths_Å": {"Si79–O123": 1.62, "N67–H124": 1.02, "O123–H124": 2.28, "Si79–N67": 3.4}, "stiff_vibrations_per_cm": [3418, 3502, 3551, 3765], "bonded_neighbours_Å": {"N67": "H124 1.02, Si80 1.70, Si49 1.71", "Si79": "O123 1.62, O120 1.63, O118 1.65, N69 1.78", "O123": "H125 0.98, Si79 1.62", "H124": "N67 1.02"}, "bader_charges_e": {"N67": -2.0, "Si79": 3.17, "O123": -1.48, "H124": 0.45, "sum over the atoms from the gas": -0.37}, "gap_eV": {"r²SCAN+rVV10": 4.31, "HSE06-D3(BJ)": 4.98}, "dipole_e_Å": 0.22}]}, "structures": {"about": "Positions in Å of the reacting groups and the atoms that hold them, with the vacuum along +z. The minima and saddles are r²SCAN+rVV10's. The slab is periodic in its plane, so two bonded atoms may be printed a cell apart.", "the path's start": "Si49 3.89 9.94 11.33; N67 3.04 9.00 12.55; N69 0.88 10.88 12.51; Si79 1.97 9.96 13.56; Si80 3.47 7.35 12.89; O118 2.85 11.06 14.42; O120 1.22 9.03 14.65; O123 5.29 9.68 15.04; H124 5.00 8.93 14.50; H125 4.48 10.22 15.10", "the saddle": "Si49 3.91 9.98 11.33; N67 3.19 9.06 12.68; N69 0.92 10.85 12.58; Si79 2.11 10.12 13.93; Si80 3.47 7.30 12.90; O118 2.58 11.60 14.49; O120 1.15 9.17 14.82; O123 3.71 9.53 14.92; H124 3.89 9.28 13.63; H125 4.05 10.33 15.33"}, "notes_on_the_results": {"doubts": ["Another proposed path, which might be lower, came to nothing in DFT. It reacted in another way first."]}, "run_times": ["relaxations with the learned potential PET-MAD and D3(BJ), 2 runs (119 to 122 atoms): 103 to 692 s each on 8 vCPUs (AMD EPYC).", "search for the lowest product with the learned potential PET-MAD and D3(BJ), 2 runs (122 to 125 atoms): 597 to 820 s each on 16 vCPUs (AMD EPYC, Intel Xeon).", "search for the step's paths with the learned potential PET-MAD and D3(BJ) (125 atoms): 3,617 s on 16 vCPUs (Intel Xeon).", "starts for a second search with the learned potential PET-MAD and D3(BJ) (125 atoms): 493 s on 8 vCPUs (AMD EPYC).", "searches for saddles and their ends with a learned potential, and not DFT (125 atoms): 128 s on one shared H100.", "single points on a second search's paths with the learned potential PET-MAD and D3(BJ) (125 atoms): 93 s on 4 vCPUs (AMD EPYC).", "first guesses at the step's saddles with the learned potential PET-MAD and D3(BJ) (125 atoms): 393 s on 16 vCPUs (Intel Xeon).", "relaxations with a learned potential, and not DFT (125 atoms): 61 s on one shared H100.", "checks of the proposed structures with the learned potential PET-MAD and D3(BJ) (125 atoms): 22 s on 8 vCPUs (Intel Xeon).", "single points of a molecule or a capped cluster in HSE06-D3(BJ), ωB97M-V, r²SCAN+rVV10, in a triple-zeta basis, in PySCF, 5 runs (3 to 20 atoms): 12 to 120 s each on 8 vCPUs (AMD EPYC).", "CCSD(T) of a molecule or a capped cluster in a triple-zeta basis, with MP2 in a quadruple-zeta one, in PySCF, 4 runs (17 to 20 atoms): 229 to 558 s each on 16 vCPUs (AMD EPYC, Intel Xeon).", "CCSD(T) of a molecule or a capped cluster in a triple-zeta basis, with MP2 in a quadruple-zeta one, in PySCF (3 atoms): 6 s on 8 vCPUs (AMD EPYC)."]}